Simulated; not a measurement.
{"formula": "K2NaNpO5", "space_group": "Immm", "property": "Bader charges", "method": {"name": "r²SCAN, with Bader's analysis of the density", "program": "our DFT code", "known_error": "In our tests on over 100 crystals, our DFT code's and VASP's mean charges of an element differed by 0.01 e in the median, and by about 0.3 e at most, in perchlorates, where our DFT code's match a calculation with all the electrons."}, "notes": ["Sites are numbered by element in the order of the structure's list, and are given only where an element's atoms differ by 0.05 e or more.", "A Bader charge is not an oxidation state: in a salt it's usually smaller, and in an alloy it also counts how the atoms share the space.", "Our own script averages the atoms' charges, and gives any maximum of the density on a bond between two like atoms of a non-metal or metalloid to those atoms.", "The values leave out spin–orbit coupling.", "The remaining notes are on the crystal's structure and ground state.", "Where empty 5f levels set the gap, that in r²SCAN can be far narrower than a hybrid functional's, and we haven't tested it against measurement.", "With spin–orbit coupling a gap in r²SCAN is usually too narrow, so it needn't be nearer the real one than the gap without."], "values": {"mean_charges_e": {"K": 0.85, "Na": 0.92, "Np": 2.89, "O": -1.1}, "charges_of_unlike_sites_e": {"O1": -1.17, "O2": -1.08}, "mean_basin_volumes_Å3": {"K": 19.8, "Na": 11.3, "Np": 13.0, "O": 17.9}}, "structure": {"cell": {"a": 4.282, "b": 5.908, "c": 12.493}, "sites": [["K", "4i", 0, 0, 0.2787], ["Na", "2b", 0, 0.5, 0.5], ["Np", "2d", 0.5, 0, 0.5], ["O", "2c", 0.5, 0.5, 0], ["O", "8l", 0, 0.2696, 0.1112]], "relaxed_in": "r²SCAN", "starting_structure": "a calculated one from the Alexandria database"}, "ground_state": {"method": "r²SCAN", "program": "our DFT code", "energy_above_hull_meV_per_atom": 98, "magnetic_order": "none"}, "notes_on_the_results": {"notes": ["The basins leave out 3% of the cell, where the density is under 0.001 electrons per bohr³."]}, "run_times": {"this_property": ["Our DFT code, r²SCAN single point with Bader charges (9 atoms, 243 k-points): 15 s on 4 vCPUs (Intel Xeon)."]}}